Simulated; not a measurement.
{"reaction": "AuMe(PH3) → AuMe + PH3", "what": "Loss of PH3 from methyl(phosphine)gold as a neutral molecule, in the gas", "ligands": {"Me": "methyl", "PH3": "phosphine"}, "about": "Each species is calculated as one uncharged molecule in vacuum, in its lowest form found, whatever its form in a real solid, liquid or vapour. Molecules are chosen to fill series, and some have never been made.", "series": ["Loss of L from AuMeL as a neutral molecule, in the gas"], "method": {"program": "The DFT code, in Gaussian basis sets, with all electrons and scalar relativity (X2C).", "structures": "Shapes, conformers and spins were searched with the learned potential OrbMol-v2. The lowest few of each spin were then relaxed in PBE0-D3(BJ), which also gave the harmonic vibrations. That used x2c-TZVPPall on C and H, and the energies' basis on other atoms.", "energies": "Single points on those structures, each with a search for lower electronic states, in x2c-TZVPPall (quadruple zeta from K on) with added diffuse functions, and with no counterpoise correction. Open shells are unrestricted, and so is a singlet where that lowers it. Each species has the spin that is lowest in ωB97M-V, which is the main method. ωB97M(2) is a double hybrid. Its second-order term can fail badly for a partly filled d shell, above all in the first row.", "CCSD(T)": "On restricted Hartree–Fock orbitals, in x2c-TZVPPall, plus MP2's change on going to x2c-QZVPPall with added diffuse functions. Hf to Hg instead have cc-pwCVTZ-PP and cc-pwCVQZ-PP, with core potentials. The valence is correlated, with any shells just under it, and the rest is frozen. It isn't extrapolated to a complete basis.", "thermal_terms": "An ideal gas at 1 bar, of rigid rotors with PBE0-D3(BJ)'s unscaled harmonic vibrations. The entropy of modes under about 100 cm⁻¹ is damped by Grimme's formula. Only one conformer counts, so entropies and free energies of floppy molecules are rough. All the methods share these terms, and the spin–orbit shift.", "charges_and_bond_orders": "Intrinsic charges and spin populations come from the DFT code's own form of intrinsic atomic orbitals, and bond orders are Wiberg–Mayer indices in similar orbitals.", "spin_orbit_coupling": "Its shift is that of self-consistent two-component PBE0, in a triple-zeta basis with spin–orbit core potentials on heavy atoms. A light degenerate radical has its first-order lowering instead, and a free F, Cl or Br atom has its hydride's shift plus that lowering (an atom's from the DFT code's built-in PBE atom)."}, "check_against_measurements": "On 25 measured binding enthalpies of neutral ligands (mostly CO on transition metals, and amines and ethers on group 13), ωB97M-V is off by a mean of 13 kJ/mol (12%), and misses the marks that were set beforehand. Its changes between like molecules are 52% off, and 23 of the 27 clear ones have the right sign. The other methods' mean errors are PBE0-D3(BJ) 14% (a miss), r²SCAN-D4 17% (a miss), ωB97M(2) 27% (a miss), CCSD(T) 9.9% on 18. CCSD(T)'s leaves out 2 cases with a free Cu atom or opposed spins, withheld by a rule made after this check showed that such values can be far off.", "check_of_the_search": "Of 139 random reactions that were searched again, with 2.5 times the effort and other random starts, 0 of 263 species and 2 of 32 saddles came out over 4 kJ/mol lower. The largest fall in a barrier was 41 kJ/mol (13%). The reaction enthalpies moved by a mean of 0.1 kJ/mol (0.04%). That leaves out 1 whose repeat hadn't ended.", "products_less_reactants": {"enthalpy_at_298_K_kJ_per_mol": {"ωB97M-V": 142.7, "PBE0-D3(BJ)": 148.2, "r²SCAN-D4": 149.4, "ωB97M(2)": 149.0, "CCSD(T)": 136.6}, "agreement": "The 5 values agree on its sign. They span 13 kJ/mol, or 9% of ωB97M-V's.", "its_parts_kJ_per_mol": {"ωB97M-V electronic energy": 145.7, "spin–orbit shift": 4.1, "PBE0-D3(BJ) zero-point energy": -8.3, "heating to 298 K": 1.3}, "PBE0-D3(BJ)_entropy_at_298_K_J_per_mol_K": 135, "ωB97M-V_Gibbs_energy_at_1_bar_kJ_per_mol": {"298 K": 102, "500 K": 74, "700 K": 46}, "D3(BJ)_dispersion's_part_of_PBE0's_value_kJ_per_mol": 6.8}, "the_broken_bond_in_PBE0-D3(BJ)": {"ligand": "PH3", "distances_Å": {"Au–P": 2.275}, "bond_order": 0.48, "relaxed_force_constant_N_per_m": 166, "ligand's_intrinsic_charge_e": 0.18, "ligand's_Bader_charge_e": 0.28, "electronic_energy_to_part_the_unrelaxed_fragments_kJ_per_mol": 159, "their_relaxation_afterwards_kJ_per_mol": {"the rest": -5, "the ligand": -4}}, "ceilings_on_the_rate": {"method": "A rough ceiling, as no path was searched: the equilibrium constant, times the rate at which the two products would rejoin if every collision of hard spheres 5 Å across did so, and at most kT/h. A barrier to rejoining, a change of spin or the need to line up makes the real rate lower, perhaps by powers of ten. It's the forward rate alone, in the high-pressure limit, so a small molecule at a reactor's pressure can be far slower, and a surface far faster. The rates aren't checked against measurements, and an error of 10 kJ/mol changes one 8-fold at 300 °C. The methods share their entropies, whose error can be tenfold too, and isn't in the spread.", "200 °C": {"log10_of_the_rate_per_s": {"ωB97M-V": 1.3, "PBE0-D3(BJ)": 0.7, "r²SCAN-D4": 0.5, "ωB97M(2)": 0.6, "CCSD(T)": 1.9}, "spread_across_methods_in_powers_of_ten": 1.4, "in_ωB97M-V": {"set_by": "the products' parting", "ΔH_kJ_per_mol": 141, "log10_of_the_prefactor_of_exp(−ΔH/RT)_per_s": 16.8}}, "300 °C": {"log10_of_the_rate_per_s": {"ωB97M-V": 4.0, "PBE0-D3(BJ)": 3.5, "r²SCAN-D4": 3.4, "ωB97M(2)": 3.4, "CCSD(T)": 4.6}, "spread_across_methods_in_powers_of_ten": 1.2, "in_ωB97M-V": {"set_by": "the products' parting", "ΔH_kJ_per_mol": 139, "log10_of_the_prefactor_of_exp(−ΔH/RT)_per_s": 16.7}}, "400 °C": {"log10_of_the_rate_per_s": {"ωB97M-V": 5.9, "PBE0-D3(BJ)": 5.5, "r²SCAN-D4": 5.4, "ωB97M(2)": 5.4, "CCSD(T)": 6.4}, "spread_across_methods_in_powers_of_ten": 1.0, "in_ωB97M-V": {"set_by": "the products' parting", "ΔH_kJ_per_mol": 138, "log10_of_the_prefactor_of_exp(−ΔH/RT)_per_s": 16.6}}}, "species": [{"species": "AuMe(PH3)", "name": "methyl(phosphine)gold", "formula": "CH6AuP", "spin": "singlet", "starts_relaxed": {"by the learned potential": 32, "by DFT, until clearly higher": 1}, "in_PBE0-D3(BJ)": {"bonds_to_the_centre": [{"ligand": "Me", "count": 1, "distances_Å": {"Au–C": 2.049}, "bond_order": 0.71, "relaxed_force_constant_N_per_m": 244, "ligand's_intrinsic_charge_e": -0.42}, {"ligand": "PH3", "count": 1, "distances_Å": {"Au–P": 2.275}, "bond_order": 0.48, "relaxed_force_constant_N_per_m": 166, "ligand's_intrinsic_charge_e": 0.18}], "angles_degrees": {"C–Au–P": [180]}, "centre's_charge_e": {"intrinsic": 0.24, "Bader": -0.03}, "dipole_moment_D": 4.23, "highest_filled_level_eV": -6.69, "orbital_gap_eV": 6.08, "zero_point_energy_kJ_per_mol": 164.7, "entropy_at_298_K_J_per_mol_K": 333, "strongest_harmonic_infrared_bands_[cm⁻¹,km/mol]": [[741, 25], [1013, 146], [2458, 86], [3035, 37], [3118, 25]], "atoms_Å": "Au 0.000 0.000 0.000; C 1.740 -0.370 -1.018; H 1.686 -1.328 -1.542; H 1.931 0.413 -1.755; H 2.587 -0.405 -0.329; P -1.932 0.411 1.130; H -2.293 1.741 1.428; H -2.112 -0.132 2.419; H -3.159 -0.003 0.572"}}, {"species": "AuMe", "name": "methylgold", "formula": "CH3Au", "spin": "singlet", "spins_tried": ["singlet", "triplet"], "starts_relaxed": {"by the learned potential": 22, "by DFT, until clearly higher": 10}, "in_PBE0-D3(BJ)": {"bonds_to_the_centre": [{"ligand": "Me", "count": 1, "distances_Å": {"Au–C": 2.001}, "bond_order": 1.03, "relaxed_force_constant_N_per_m": 252, "ligand's_intrinsic_charge_e": -0.14}], "centre's_charge_e": {"intrinsic": 0.14, "Bader": -0.01}, "dipole_moment_D": 0.39, "highest_filled_level_eV": -7.04, "orbital_gap_eV": 4.98, "zero_point_energy_kJ_per_mol": 93.6, "entropy_at_298_K_J_per_mol_K": 258, "strongest_harmonic_infrared_bands_[cm⁻¹,km/mol]": [[801, 59], [1202, 40], [1441, 2], [3059, 10], [3169, 2]], "atoms_Å": "Au 0.000 0.000 0.000; C -0.574 1.166 -1.521; H -1.550 1.582 -1.271; H -0.629 0.545 -2.413; H 0.170 1.953 -1.635"}}, {"species": "PH3", "name": "phosphine", "formula": "H3P", "smiles": "P", "spin": "singlet"}], "run_times": ["search over shapes, conformers and spins, with the learned potential OrbMol-v2, 3 runs (4 to 9 atoms): 8 to 36 s each on 4 vCPUs (AMD EPYC).", "PBE0-D3(BJ) relaxations and vibrations, in the DFT code, 3 runs (4 to 9 atoms): 8 to 449 s each on 4 vCPUs (AMD EPYC).", "single points in four functionals, with PBE0's charges and bond orders, in the DFT code, 3 runs (4 to 9 atoms): 8 to 108 s each on 4 vCPUs (AMD EPYC).", "PBE0 single points without and with spin–orbit coupling, in the DFT code, 3 runs (4 to 9 atoms): 3 to 10 s each on 4 vCPUs (AMD EPYC).", "CCSD(T) in a triple-zeta basis, and MP2 in a quadruple-zeta one, in the DFT code (9 atoms): 34 s on 16 vCPUs (AMD EPYC).", "CCSD(T) in a triple-zeta basis, and MP2 in a quadruple-zeta one, in the DFT code (5 atoms): 19 s on 8 vCPUs (AMD EPYC).", "CCSD(T) in a triple-zeta basis, and MP2 in a quadruple-zeta one, in the DFT code (4 atoms): 4 s on 4 vCPUs (AMD EPYC).", "PBE0-D3(BJ) single points of the two unrelaxed fragments, in the DFT code (5 atoms): 13 s on 4 vCPUs (AMD EPYC)."]}